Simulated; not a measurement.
{"formula": "LaS", "space_group": "Fm-3m", "property": "the elastic constants, and the bulk, shear and Young's moduli", "method": {"name": "small strains, starting from the crystal as relaxed in vdW-DF2", "program": "VASP 6.6.1", "run_in": "vdW-DF2", "as_run": ["VASP strained the relaxed crystal, in vdW-DF2."], "in_general": "The cell is strained slightly along each independent direction, its atoms are relaxed, and the elastic constants are read from the stresses, in the ground state's own method and magnetic order. The moduli are Hill's means for a dense polycrystal at 0 K. They say how a perfect crystal gives at first, and nothing of when it yields or breaks. Our DFT code, VASP or ABINIT gives the forces and stresses, and our own scripts fit the constants to them. Outside our DFT code they also relax the atoms, and they correct VASP's stress for its cutoff."}, "notes": ["VASP strained the relaxed crystal, in vdW-DF2."], "caution": "Some of these results are doubtful; see the notes after them.", "values": {"bulk_modulus_in_GPa": 70, "shear_modulus_in_GPa": 35, "Young's_modulus_in_GPa": 91}, "structure": {"cell": {"a": 6.038}, "sites": [["La", "4a", 0, 0, 0], ["S", "4b", 0.5, 0.5, 0.5]], "relaxed_in": "vdW-DF2", "starting_structure": "a measured one from the Crystallography Open Database"}, "notes_on_the_results": {"notes": ["Elastic constants in GPa (atoms relaxed under strains of about 2%): C₁₁ = 162, C₁₂ = 23.1, C₄₄ = 21.6.", "A polycrystal, by Hill's mean: bulk modulus 69.6 GPa, shear modulus 35.4 GPa, Young's modulus 90.7 GPa, Poisson's ratio 0.28. The crystal is so anisotropic that the mean is only a rough guide, since Reuss's and Voigt's bounds put the shear modulus between 29.9 and 40.9 GPa."]}, "run_times": {"this_calculation": ["The learned potential PET-OMat, finite-difference Hessian to precondition DFT's relaxation, 2 runs (2 atoms): 1 s each on 4 vCPUs (AMD EPYC).", "VASP, vdW-DF2 relaxation in a fixed cell for the elastic constants, 2 runs (2 atoms, 19×19×19 k-mesh, 1 step): 1.9 to 2.2 min each on 16 vCPUs (AMD EPYC).", "Together these used 65 vCPU-minutes."]}}